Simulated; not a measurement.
{"formula": "HfTi2Se6", "space_group": "P-31m", "property": "band gap", "method": {"name": "HSE06, without phonons or spin–orbit coupling, but for the values that name the coupling", "program": "dft", "known_error": "In our tests on 27 semiconductors to which it gave under 1 eV, HSE06 missed the measured gap by 0.2 eV on average."}, "notes": ["The change that spin–orbit coupling makes to the gap is from HSE06 made self-consistent with it.", "The gap with the coupling is the one to compare with measurement.", "In our tests on 16 gaps under 4 eV, HSE06 with the coupling was 0.2 eV narrower than measured on average, and it can be 1 eV narrower in an ionic crystal."], "caution": "The crystal's structure or ground state is in some doubt; see the notes after the results.", "structure": {"cell": {"a": 6.271, "c": 6.118}, "sites": [["Hf", "1a", 0, 0, 0], ["Ti", "2c", "1/3", "2/3", 0], ["Se", "6k", 0.3435, 0, 0.2503]], "relaxed_in": "r²SCAN+rVV10", "starting_structure": "a calculated one from the Alexandria database"}, "values": {"band_gap_eV": 0.35, "gap_type": "indirect", "valence_top_at": "Γ", "conduction_bottom_at": "L", "least_direct_gap_eV": 0.96, "least_direct_gap_at": "Γ", "band_gap_with_spin_orbit_eV": 0.16, "least_direct_gap_with_spin_orbit_eV": 0.75}, "ground_state": {"method": "r²SCAN+rVV10", "program": "dft", "energy_above_hull_meV_per_atom": 13, "band_gap_eV": 0.0, "band_gap_with_spin_orbit_eV": 0.0, "magnetic_order": "none"}, "notes_on_the_results": {"notes": ["The remaining notes are on the crystal's structure and ground state.", "The ground state's bands, in r²SCAN+rVV10, touch or overlap only slightly, and that functional can close a real gap.", "Spin–orbit coupling takes the ground state's density of states at the Fermi level from 0.05 to 0.10 per eV per atom."]}, "run_times": {"this_property": ["HSE06 single point with band energies, 2 runs (9 atoms, 81 k-points): 33 s (bands at 3 k-points) and 38 s (bands at 9 k-points) on 16 vCPUs (AMD EPYC).", "HSE06 single point (9 atoms, 81 k-points): 21 s on 16 vCPUs (AMD EPYC).", "HSE06+SOC single point with band energies, 2 runs (9 atoms, 81 k-points): 2.3 min (bands at 1 k-point) and 3.4 min (bands at 3 k-points) on 32 vCPUs (AMD EPYC).", "Together these used 3.4 vCPU-hours."]}}